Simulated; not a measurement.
{"material": "amorphous Al₀.₅Si₀.₅O₀.₃₉N₀.₉₁ on Si", "family": "amorphous insulators on silicon, germanium and other cubic channels", "design": {"channel": "Si", "host": "Si", "guest": "Al", "share": 0.5, "nitrogen": 0.7}, "what": "one periodic stack of amorphous Al₀.₅Si₀.₅O₀.₃₉N₀.₉₁ and Si(001), with two interfaces", "formula": "Al34N70O30Si122", "method": "A stack is periodic, with two abrupt interfaces on Si(001), and has no native oxide, interlayer, hydrogen or fixed charge. The insulator has just enough extra anions to take the electrons of the faces' cut bonds. The insulator was melted and quenched between the faces by the learned potential PET-MAD, with every mass set to 25 u, under restraints that keep the channel whole, its back bonds free of anions, the anions apart and the film unpolarised. Then r²SCAN relaxed it for up to about eight steps at one k-point, with the channel's inner planes held, and lined up the two sides by the potentials at their atoms. The insulator's edges are medians over 6 cells of the glass alone, which PET-MAD quenched and r²SCAN relaxed. They are from PBE0 with 1/ε∞ of exact exchange, in one snapshot of PET-MAD's zero-point and 300 K vibrations. The channel's edges are HSE06's at r²SCAN's lattice, with the valence edge raised as spin–orbit coupling raises r²SCAN's. The code is our DFT code, but for the channel's lattice and spin–orbit shift and the glass's ε∞, which are VASP's.", "check_against_measurements": {"summary": "This method failed its check, against internal photoemission from one group on 12 channels and photoemission from seven groups on silicon. Between channels, a change in the insulator's conduction edge over the channel's valence edge was 0.68 eV off (root mean square), where 0.5 was allowed and predicting no change gives 0.70. A change of insulator was 0.69 eV off for electrons, against 0.64, and 0.87 for holes, against 0.92. Without silica, both were about twice as far off as predicting no change. Against internal photoemission, the conduction edges of insulators other than silica lay 0.5 eV too low on silicon, on average, and 0.5 eV too high on germanium. Barriers for holes were 0.7 eV too high on average, and Al₂O₃'s and HfO₂'s on silicon 0.9 to 2.3 eV too high. Nine of the alloy channels weren't compared, SiGe among them. The channel's gap, which the barrier for electrons subtracts, is unchecked, as are the density, the permittivity and the bonds.", "properties": {}}, "caveats": ["The potential feels no long-range field, and it sets where the ions near the interface end up, and so the interface's dipole. Melting eight pairs again in r²SCAN moved their mean barriers by up to 0.7 eV, and the standard errors leave that out.", "A stack has a gap if r²SCAN gives it over 0.3 eV at its one k-point. The others are averaged in, and the mean is unsound if they are the majority.", "By our own rule, a cell is partly crystallised if its cations' strongest Bragg peak is over half a perfect crystal's. Glassy ones have 0.15 to 0.4 of it, and some lie between.", "The hybrid's gaps of these glasses can miss those of real films by about 2 eV either way. Silica's is 9.9 eV against a measured 8.9 (Afanas'ev and Stesmans, 2000)."], "against_photoemission": "This very pair wasn't compared. In the check's AlN on Si, the insulator's conduction edge over the channel's valence edge is 1.70 eV below one group's measured value, and the barrier for holes is 0.53 eV below what follows from that group's gap of the insulator. Nitrogen moves the valence edge, and this design may miss by another amount.", "this_stack": {"electron_barrier_ev": 1.529, "hole_barrier_ev": 2.263, "r2scan_gap_at_one_k_point_ev": 0.664}, "mean_of_all_stacks": {"electron_barrier_ev": 1.437, "hole_barrier_ev": 2.355, "percent_with_a_gap": 50.0}, "partly_crystallised": false, "strongest_bragg_peak_of_the_cations": 0.165, "mean_atom_of_the_channel_faces": {"bonds_to_insulator_anions": 1.938, "bonds_to_insulator_cations": 0.25, "bonds_along_the_face": 0.0, "share_with_under_four_bonds": 0.062}, "largest_force_left_ev_angstrom": 0.098, "quench_ps": 13.8, "structure_from_learned_potential": {"lattice_angstrom": [[10.88, 0.0, 0.0], [0.0, 10.88, 0.0], [0.0, 0.0, 33.061]], "sites_fractional": [["Si", 0.9573, 0.9732, 0.396], ["Si", 0.2524, 0.2814, 0.4132], ["Si", 0.9874, 0.463, 0.41], ["Si", 0.2489, 0.7739, 0.416], ["Si", 0.4698, 0.983, 0.4127], ["Si", 0.767, 0.281, 0.4196], ["Si", 0.4762, 0.4793, 0.4116], ["Si", 0.7656, 0.7883, 0.4159], ["Si", 0.1194, 0.3688, 0.3646], ["Si", 0.3683, 0.1327, 0.3739], ["Si", 0.1224, 0.8727, 0.3681], ["Si", 0.3605, 0.6246, 0.3735], ["Si", 0.6258, 0.3758, 0.3723], ["Si", 0.8602, 0.1406, 0.3709], ["Si", 0.6185, 0.8776, 0.3717], ["Si", 0.8688, 0.6241, 0.3771], ["Si", 0.995, 0.2433, 0.3271], ["Si", 0.2503, 0.0042, 0.33], ["Si", 0.9941, 0.7413, 0.3306], ["Si", 0.247, 0.5013, 0.3285], ["Si", 0.5015, 0.2476, 0.3309], ["Si", 0.7457, 0.9992, 0.3299], ["Si", 0.4947, 0.7457, 0.3312], ["Si", 0.7481, 0.5038, 0.3312], ["Si", 0.125, 0.125, 0.2879], ["Si", 0.375, 0.375, 0.2879], ["Si", 0.125, 0.625, 0.2879], ["Si", 0.375, 0.875, 0.2879], ["Si", 0.625, 0.125, 0.2879], ["Si", 0.875, 0.375, 0.2879], ["Si", 0.625, 0.625, 0.2879], ["Si", 0.875, 0.875, 0.2879], ["Si", 0.0, 0.0, 0.2468], ["Si", 0.25, 0.25, 0.2468], ["Si", 0.0, 0.5, 0.2468], ["Si", 0.25, 0.75, 0.2468], ["Si", 0.5, 0.0, 0.2468], ["Si", 0.75, 0.25, 0.2468], ["Si", 0.5, 0.5, 0.2468], ["Si", 0.75, 0.75, 0.2468], ["Si", 0.125, 0.375, 0.2057], ["Si", 0.375, 0.125, 0.2057], ["Si", 0.125, 0.875, 0.2057], ["Si", 0.375, 0.625, 0.2057], ["Si", 0.625, 0.375, 0.2057], ["Si", 0.875, 0.125, 0.2057], ["Si", 0.625, 0.875, 0.2057], ["Si", 0.875, 0.625, 0.2057], ["Si", 0.0, 0.25, 0.1645], ["Si", 0.25, 0.0, 0.1645], ["Si", 0.0, 0.75, 0.1645], ["Si", 0.25, 0.5, 0.1645], ["Si", 0.5, 0.25, 0.1645], ["Si", 0.75, 0.0, 0.1645], ["Si", 0.5, 0.75, 0.1645], ["Si", 0.75, 0.5, 0.1645], ["Si", 0.125, 0.125, 0.1234], ["Si", 0.375, 0.375, 0.1234], ["Si", 0.125, 0.625, 0.1234], ["Si", 0.375, 0.875, 0.1234], ["Si", 0.625, 0.125, 0.1234], ["Si", 0.875, 0.375, 0.1234], ["Si", 0.625, 0.625, 0.1234], ["Si", 0.875, 0.875, 0.1234], ["Si", 0.0029, 0.9963, 0.0807], ["Si", 0.2512, 0.2505, 0.083], ["Si", 0.9976, 0.501, 0.0811], ["Si", 0.2556, 0.7449, 0.0804], ["Si", 0.504, 0.9975, 0.0816], ["Si", 0.7582, 0.2441, 0.0839], ["Si", 0.4971, 0.504, 0.0811], ["Si", 0.7513, 0.7501, 0.0801], ["Si", 0.1164, 0.3611, 0.0423], ["Si", 0.3834, 0.1337, 0.0426], ["Si", 0.1343, 0.8749, 0.0398], ["Si", 0.3748, 0.6174, 0.0339], ["Si", 0.6354, 0.3772, 0.0467], ["Si", 0.8833, 0.1285, 0.0396], ["Si", 0.6198, 0.8672, 0.0373], ["Si", 0.8822, 0.6342, 0.0377], ["Si", 0.9785, 0.2721, 0.9927], ["Si", 0.2675, 0.0065, 0.0016], ["Si", 0.0484, 0.7231, 0.9951], ["Si", 0.2226, 0.4906, 0.0], ["Si", 0.5401, 0.2356, 0.0058], ["Si", 0.7389, 0.0152, 0.0037], ["Si", 0.4632, 0.7822, 0.9912], ["Si", 0.7653, 0.4835, 0.0037], ["Si", 0.6922, 0.7948, 0.6182], ["N", 0.1945, 0.5032, 0.6725], ["Al", 0.9862, 0.6992, 0.5856], ["O", 0.9726, 0.5222, 0.821], ["Si", 0.981, 0.7187, 0.9064], ["N", 0.4616, 0.7459, 0.4948], ["O", 0.9351, 0.4814, 0.6606], ["Si", 0.1472, 0.5939, 0.4752], ["Si", 0.7283, 0.2996, 0.8752], ["N", 0.3469, 0.716, 0.5719], ["N", 0.2732, 0.5385, 0.4999], ["N", 0.2241, 0.1696, 0.8809], ["Al", 0.6397, 0.5021, 0.756], ["Al", 0.3564, 0.066, 0.8672], ["O", 0.6292, 0.116, 0.985], ["N", 0.5802, 0.6926, 0.6321], ["N", 0.2877, 0.3252, 0.5566], ["Al", 0.0534, 0.0213, 0.602], ["Al", 0.81, 0.2319, 0.7284], ["Si", 0.665, 0.2382, 0.5687], ["Al", 0.4974, 0.5764, 0.6757], ["N", 0.0802, 0.7701, 0.8687], ["O", 0.5372, 0.1365, 0.6782], ["Si", 0.3054, 0.8235, 0.696], ["Al", 0.2519, 0.0597, 0.6468], ["Al", 0.787, 0.7357, 0.7766], ["N", 0.9068, 0.3505, 0.438], ["O", 0.6908, 0.7512, 0.4583], ["Al", 0.1609, 0.5317, 0.9239], ["O", 0.0122, 0.575, 0.4998], ["N", 0.3597, 0.8118, 0.7448], ["Al", 0.8824, 0.9568, 0.7766], ["Al", 0.5938, 0.1468, 0.931], ["N", 0.5545, 0.6242, 0.7256], ["Al", 0.1677, 0.0144, 0.9153], ["N", 0.2206, 0.0877, 0.9618], ["Si", 0.8632, 0.2127, 0.8054], ["N", 0.5537, 0.8554, 0.8645], ["Al", 0.7775, 0.2031, 0.5043], ["Si", 0.4837, 0.7414, 0.8365], ["N", 0.507, 0.6139, 0.8662], ["Al", 0.1908, 0.2416, 0.9393], ["O", 0.1653, 0.7655, 0.6956], ["N", 0.5678, 0.9067, 0.7223], ["O", 0.8427, 0.905, 0.5212], ["N", 0.8645, 0.36, 0.8894], ["O", 0.4584, 0.2108, 0.8137], ["N", 0.0575, 0.3077, 0.6123], ["Si", 0.7155, 0.8976, 0.7049], ["N", 0.853, 0.171, 0.6716], ["Si", 0.1512, 0.8498, 0.5013], ["N", 0.8818, 0.3912, 0.987], ["Si", 0.5825, 0.433, 0.9356], ["Al", 0.4301, 0.4403, 0.577], ["Si", 0.4294, 0.6378, 0.9132], ["O", 0.1382, 0.4177, 0.8793], ["Al", 0.7222, 0.8367, 0.8617], ["Si", 0.9171, 0.4875, 0.7777], ["O", 0.4603, 0.5168, 0.9403], ["N", 0.8396, 0.7665, 0.597], ["Al", 0.5107, 0.2679, 0.7136], ["N", 0.2759, 0.646, 0.9043], ["Si", 0.504, 0.4631, 0.8511], ["O", 0.5628, 0.4483, 0.8045], ["Si", 0.9863, 0.4407, 0.6179], ["N", 0.8247, 0.8471, 0.818], ["N", 0.3549, 0.7073, 0.6617], ["Al", 0.9713, 0.8886, 0.8508], ["N", 0.2899, 0.9248, 0.512], ["O", 0.4816, 0.5382, 0.5397], ["Si", 0.1974, 0.6549, 0.6612], ["Al", 0.0791, 0.3132, 0.7586], ["N", 0.0239, 0.2416, 0.9444], ["O", 0.5633, 0.7478, 0.7927], ["O", 0.2359, 0.4025, 0.9553], ["Al", 0.0559, 0.4519, 0.696], ["N", 0.4141, 0.5134, 0.6247], ["N", 0.6622, 0.1372, 0.6092], ["O", 0.3696, 0.8992, 0.99], ["O", 0.108, 0.5218, 0.4341], ["N", 0.8667, 0.9024, 0.4306], ["N", 0.9947, 0.0101, 0.9007], ["N", 0.1244, 0.6929, 0.6181], ["O", 0.4505, 0.4026, 0.6913], ["Si", 0.3432, 0.1625, 0.7854], ["Al", 0.0236, 0.2614, 0.474], ["N", 0.8845, 0.0214, 0.5949], ["Si", 0.3797, 0.6376, 0.5256], ["Si", 0.5107, 0.7645, 0.7448], ["Si", 0.4059, 0.8931, 0.4799], ["N", 0.8205, 0.8472, 0.7365], ["Al", 0.5809, 0.0216, 0.5691], ["N", 0.9577, 0.5287, 0.5777], ["Al", 0.3014, 0.8746, 0.7918], ["Si", 0.4303, 0.6732, 0.6151], ["N", 0.6487, 0.3205, 0.7414], ["N", 0.3281, 0.7598, 0.8294], ["N", 0.9816, 0.5653, 0.9123], ["Al", 0.9464, 0.1901, 0.8968], ["Si", 0.0114, 0.199, 0.6671], ["N", 0.4123, 0.147, 0.7395], ["Si", 0.8133, 0.8982, 0.5685], ["O", 0.3661, 0.381, 0.429], ["N", 0.0902, 0.0793, 0.6516], ["Si", 0.4626, 0.0298, 0.7079], ["N", 0.7259, 0.2501, 0.8274], ["N", 0.3625, 0.8753, 0.4293], ["N", 0.3462, 0.9682, 0.6805], ["N", 0.068, 0.2852, 0.7045], ["N", 0.7061, 0.5042, 0.9547], ["Al", 0.4933, 0.1819, 0.6258], ["N", 0.8477, 0.8117, 0.8973], ["N", 0.6544, 0.8817, 0.5764], ["N", 0.9769, 0.1898, 0.8401], ["N", 0.137, 0.6032, 0.9788], ["O", 0.3688, 0.4079, 0.8519], ["Al", 0.9847, 0.4581, 0.8675], ["N", 0.4821, 0.0536, 0.9073], ["O", 0.0433, 0.494, 0.7475], ["N", 0.7294, 0.9256, 0.6556], ["N", 0.5986, 0.3855, 0.8859], ["N", 0.045, 0.3328, 0.5264], ["O", 0.9148, 0.1379, 0.4862], ["O", 0.0689, 0.9545, 0.481], ["Si", 0.9962, 0.4732, 0.5336], ["Al", 0.5966, 0.2821, 0.7956], ["Si", 0.2042, 0.7831, 0.585], ["N", 0.4853, 0.7692, 0.9385], ["O", 0.7779, 0.3071, 0.5465], ["N", 0.7901, 0.5718, 0.7678], ["N", 0.5091, 0.011, 0.4641], ["Al", 0.9136, 0.9705, 0.481], ["Al", 0.2363, 0.3217, 0.8507], ["Si", 0.5705, 0.672, 0.4681], ["Si", 0.1346, 0.2754, 0.5667], ["N", 0.0062, 0.8013, 0.9518], ["N", 0.6401, 0.125, 0.5287], ["Si", 0.5566, 0.153, 0.4831], ["O", 0.5365, 0.2931, 0.9568], ["N", 0.9063, 0.3292, 0.7708], ["N", 0.1748, 0.7423, 0.4619], ["N", 0.5244, 0.3026, 0.5805], ["Si", 0.9104, 0.9142, 0.9327], ["O", 0.7323, 0.1782, 0.9068], ["Al", 0.1203, 0.1107, 0.8236], ["O", 0.336, 0.2275, 0.6427], ["N", 0.6814, 0.22, 0.4581], ["Si", 0.7888, 0.0672, 0.6353], ["N", 0.8355, 0.1097, 0.7664], ["Si", 0.4609, 0.8983, 0.9068], ["Si", 0.2374, 0.7662, 0.8735], ["N", 0.1847, 0.2672, 0.4591], ["N", 0.2959, 0.9087, 0.8933], ["N", 0.2112, 0.9343, 0.6016], ["N", 0.203, 0.2515, 0.7944], ["Si", 0.4129, 0.2275, 0.5497], ["Al", 0.2754, 0.0145, 0.5581], ["Al", 0.865, 0.4553, 0.9356], ["N", 0.5581, 0.5385, 0.449], ["N", 0.4206, 0.0866, 0.5756], ["Al", 0.3201, 0.3988, 0.6572], ["O", 0.0356, 0.9672, 0.806], ["O", 0.1417, 0.1237, 0.5629], ["N", 0.2933, 0.0317, 0.8112], ["Al", 0.3043, 0.359, 0.4899], ["N", 0.0989, 0.7807, 0.5452], ["N", 0.435, 0.2421, 0.4991], ["O", 0.8047, 0.9728, 0.9612]]}, "structure_after_r2scan": {"lattice_angstrom": [[10.88, 0.0, 0.0], [0.0, 10.88, 0.0], [0.0, 0.0, 33.061]], "sites_fractional": [["Si", 0.9605, 0.9766, 0.396], ["Si", 0.2543, 0.2831, 0.4122], ["Si", 0.9891, 0.4682, 0.4098], ["Si", 0.2524, 0.7779, 0.4156], ["Si", 0.4736, 0.9861, 0.4127], ["Si", 0.7689, 0.286, 0.4195], ["Si", 0.4781, 0.4837, 0.4115], ["Si", 0.7671, 0.7913, 0.4159], ["Si", 0.1205, 0.3733, 0.3645], ["Si", 0.371, 0.1351, 0.374], ["Si", 0.1246, 0.8752, 0.3678], ["Si", 0.3617, 0.6279, 0.374], ["Si", 0.6273, 0.3807, 0.3724], ["Si", 0.8636, 0.1454, 0.3714], ["Si", 0.6204, 0.8805, 0.3718], ["Si", 0.8704, 0.6278, 0.3776], ["Si", 0.9975, 0.246, 0.3268], ["Si", 0.2528, 0.0063, 0.3296], ["Si", 0.9952, 0.743, 0.3302], ["Si", 0.2497, 0.5038, 0.3283], ["Si", 0.5041, 0.2502, 0.3307], ["Si", 0.7489, 0.0012, 0.3301], ["Si", 0.4964, 0.7477, 0.3311], ["Si", 0.7505, 0.5059, 0.331], ["Si", 0.125, 0.125, 0.2879], ["Si", 0.375, 0.375, 0.2879], ["Si", 0.125, 0.625, 0.2879], ["Si", 0.375, 0.875, 0.2879], ["Si", 0.625, 0.125, 0.2879], ["Si", 0.875, 0.375, 0.2879], ["Si", 0.625, 0.625, 0.2879], ["Si", 0.875, 0.875, 0.2879], ["Si", 0.0, 0.0, 0.2468], ["Si", 0.25, 0.25, 0.2468], ["Si", 0.0, 0.5, 0.2468], ["Si", 0.25, 0.75, 0.2468], ["Si", 0.5, 0.0, 0.2468], ["Si", 0.75, 0.25, 0.2468], ["Si", 0.5, 0.5, 0.2468], ["Si", 0.75, 0.75, 0.2468], ["Si", 0.125, 0.375, 0.2057], ["Si", 0.375, 0.125, 0.2057], ["Si", 0.125, 0.875, 0.2057], ["Si", 0.375, 0.625, 0.2057], ["Si", 0.625, 0.375, 0.2057], ["Si", 0.875, 0.125, 0.2057], ["Si", 0.625, 0.875, 0.2057], ["Si", 0.875, 0.625, 0.2057], ["Si", 0.0, 0.25, 0.1645], ["Si", 0.25, 0.0, 0.1645], ["Si", 0.0, 0.75, 0.1645], ["Si", 0.25, 0.5, 0.1645], ["Si", 0.5, 0.25, 0.1645], ["Si", 0.75, 0.0, 0.1645], ["Si", 0.5, 0.75, 0.1645], ["Si", 0.75, 0.5, 0.1645], ["Si", 0.125, 0.125, 0.1234], ["Si", 0.375, 0.375, 0.1234], ["Si", 0.125, 0.625, 0.1234], ["Si", 0.375, 0.875, 0.1234], ["Si", 0.625, 0.125, 0.1234], ["Si", 0.875, 0.375, 0.1234], ["Si", 0.625, 0.625, 0.1234], ["Si", 0.875, 0.875, 0.1234], ["Si", 0.002, 0.9958, 0.0808], ["Si", 0.2512, 0.2505, 0.0833], ["Si", 0.9976, 0.4995, 0.0812], ["Si", 0.2546, 0.7451, 0.0803], ["Si", 0.5042, 0.9972, 0.0817], ["Si", 0.7569, 0.2444, 0.084], ["Si", 0.4962, 0.5039, 0.0813], ["Si", 0.7514, 0.7491, 0.0804], ["Si", 0.1148, 0.3572, 0.0423], ["Si", 0.38, 0.1308, 0.0429], ["Si", 0.1304, 0.8725, 0.0395], ["Si", 0.3729, 0.6154, 0.0336], ["Si", 0.6317, 0.375, 0.0467], ["Si", 0.8807, 0.1274, 0.0396], ["Si", 0.6181, 0.8644, 0.0373], ["Si", 0.8792, 0.6305, 0.0376], ["Si", 0.976, 0.2697, 0.9932], ["Si", 0.2646, 0.0032, 0.002], ["Si", 0.0431, 0.719, 0.9957], ["Si", 0.2194, 0.4883, 0.0002], ["Si", 0.5369, 0.2319, 0.0062], ["Si", 0.7366, 0.0122, 0.0044], ["Si", 0.4596, 0.7799, 0.9916], ["Si", 0.7623, 0.4792, 0.004], ["Si", 0.6929, 0.7969, 0.6172], ["N", 0.1941, 0.5036, 0.6715], ["Al", 0.9876, 0.7023, 0.5843], ["O", 0.9666, 0.5148, 0.8206], ["Si", 0.9756, 0.7138, 0.9067], ["N", 0.4643, 0.7494, 0.4952], ["O", 0.9356, 0.4819, 0.6598], ["Si", 0.1522, 0.5974, 0.4746], ["Si", 0.7247, 0.2932, 0.8751], ["N", 0.3479, 0.7164, 0.5721], ["N", 0.2768, 0.5403, 0.4997], ["N", 0.2203, 0.1653, 0.8813], ["Al", 0.6344, 0.4946, 0.7559], ["Al", 0.3536, 0.0639, 0.8664], ["O", 0.6256, 0.1123, 0.9855], ["N", 0.5812, 0.6956, 0.6315], ["N", 0.2898, 0.3284, 0.5588], ["Al", 0.0548, 0.0233, 0.6012], ["Al", 0.8052, 0.2257, 0.7281], ["Si", 0.6668, 0.2404, 0.5693], ["Al", 0.4945, 0.5725, 0.6756], ["N", 0.0753, 0.7651, 0.8691], ["O", 0.5345, 0.1329, 0.6783], ["Si", 0.3031, 0.8209, 0.6958], ["Al", 0.2511, 0.0586, 0.6467], ["Al", 0.7757, 0.7294, 0.7771], ["N", 0.9092, 0.3557, 0.4383], ["O", 0.6934, 0.7531, 0.4582], ["Al", 0.1562, 0.5272, 0.9239], ["O", 0.0178, 0.5796, 0.4997], ["N", 0.3557, 0.8045, 0.7447], ["Al", 0.8761, 0.9488, 0.7764], ["Al", 0.5889, 0.1416, 0.9311], ["N", 0.5519, 0.6202, 0.7254], ["Al", 0.1655, 0.0122, 0.9147], ["N", 0.2181, 0.0838, 0.9617], ["Si", 0.8595, 0.2068, 0.8049], ["N", 0.5479, 0.8493, 0.8644], ["Al", 0.7805, 0.2101, 0.5045], ["Si", 0.479, 0.7354, 0.8364], ["N", 0.502, 0.6079, 0.8661], ["Al", 0.1872, 0.2382, 0.9402], ["O", 0.1631, 0.7635, 0.6948], ["N", 0.5637, 0.9035, 0.7222], ["O", 0.8444, 0.9086, 0.5207], ["N", 0.8612, 0.3535, 0.8894], ["O", 0.4534, 0.201, 0.8151], ["N", 0.0551, 0.3079, 0.6121], ["Si", 0.7115, 0.8926, 0.7044], ["N", 0.8533, 0.1714, 0.6719], ["Si", 0.153, 0.8541, 0.5007], ["N", 0.8816, 0.3906, 0.9883], ["Si", 0.5789, 0.4274, 0.9354], ["Al", 0.4308, 0.4422, 0.5772], ["Si", 0.4252, 0.6323, 0.9134], ["O", 0.1329, 0.4126, 0.8792], ["Al", 0.716, 0.8338, 0.862], ["Si", 0.9119, 0.4819, 0.7771], ["O", 0.457, 0.5114, 0.9403], ["N", 0.8395, 0.768, 0.5959], ["Al", 0.5069, 0.2644, 0.7134], ["N", 0.2718, 0.641, 0.9043], ["Si", 0.4987, 0.4567, 0.8511], ["O", 0.5552, 0.4397, 0.8044], ["Si", 0.9858, 0.4422, 0.6169], ["N", 0.8183, 0.841, 0.8182], ["N", 0.3542, 0.7079, 0.6613], ["Al", 0.9653, 0.883, 0.8509], ["N", 0.2914, 0.9284, 0.512], ["O", 0.484, 0.5408, 0.5407], ["Si", 0.1971, 0.6548, 0.6601], ["Al", 0.0755, 0.3101, 0.7577], ["N", 0.0201, 0.2405, 0.9446], ["O", 0.5598, 0.7428, 0.7924], ["O", 0.2319, 0.3994, 0.9555], ["Al", 0.0561, 0.4518, 0.6954], ["N", 0.4169, 0.5136, 0.6254], ["N", 0.6628, 0.1384, 0.6096], ["O", 0.3667, 0.8969, 0.9902], ["O", 0.1107, 0.5255, 0.4339], ["N", 0.8676, 0.9068, 0.4302], ["N", 0.9917, 0.0066, 0.9011], ["N", 0.1252, 0.6949, 0.6172], ["O", 0.4467, 0.4001, 0.6921], ["Si", 0.3383, 0.1574, 0.7855], ["Al", 0.0271, 0.2654, 0.4731], ["N", 0.8858, 0.0223, 0.595], ["Si", 0.383, 0.6394, 0.5253], ["Si", 0.507, 0.7596, 0.7443], ["Si", 0.4083, 0.8967, 0.4799], ["N", 0.8122, 0.8391, 0.7369], ["Al", 0.5821, 0.0255, 0.5682], ["N", 0.9602, 0.5317, 0.577], ["Al", 0.2963, 0.8686, 0.7915], ["Si", 0.4324, 0.6743, 0.6151], ["N", 0.6446, 0.3145, 0.7417], ["N", 0.3239, 0.7543, 0.8293], ["N", 0.9765, 0.5604, 0.9123], ["Al", 0.9458, 0.1857, 0.8966], ["Si", 0.012, 0.2009, 0.6661], ["N", 0.4111, 0.1435, 0.7403], ["Si", 0.8148, 0.9011, 0.5678], ["O", 0.369, 0.3828, 0.429], ["N", 0.0902, 0.0807, 0.651], ["Si", 0.4598, 0.0268, 0.7081], ["N", 0.7223, 0.2441, 0.8272], ["N", 0.367, 0.8779, 0.4294], ["N", 0.3409, 0.9671, 0.6817], ["N", 0.0709, 0.2855, 0.7036], ["N", 0.7032, 0.4954, 0.9547], ["Al", 0.4934, 0.1817, 0.6255], ["N", 0.8434, 0.8097, 0.8972], ["N", 0.6564, 0.8867, 0.5762], ["N", 0.9731, 0.1841, 0.8397], ["N", 0.132, 0.5995, 0.9791], ["O", 0.3637, 0.4011, 0.8525], ["Al", 0.98, 0.4535, 0.8673], ["N", 0.477, 0.0481, 0.9074], ["O", 0.0383, 0.4907, 0.7472], ["N", 0.7294, 0.9252, 0.6557], ["N", 0.5949, 0.3803, 0.8856], ["N", 0.0488, 0.3358, 0.5263], ["O", 0.917, 0.1432, 0.4864], ["O", 0.0699, 0.9583, 0.4805], ["Si", 0.0007, 0.4764, 0.5329], ["Al", 0.5914, 0.2735, 0.7957], ["Si", 0.2061, 0.7863, 0.5846], ["N", 0.4791, 0.7648, 0.9387], ["O", 0.7813, 0.3096, 0.5482], ["N", 0.7835, 0.565, 0.7684], ["N", 0.5107, 0.0163, 0.4644], ["Al", 0.9144, 0.9758, 0.4806], ["Al", 0.2307, 0.316, 0.8509], ["Si", 0.5718, 0.6753, 0.4677], ["Si", 0.1367, 0.2779, 0.5666], ["N", 0.9991, 0.7958, 0.9523], ["N", 0.6424, 0.131, 0.5288], ["Si", 0.5595, 0.1585, 0.483], ["O", 0.5318, 0.2881, 0.9568], ["N", 0.9026, 0.323, 0.7699], ["N", 0.1792, 0.7459, 0.462], ["N", 0.5263, 0.3049, 0.5811], ["Si", 0.9069, 0.9105, 0.9329], ["O", 0.7264, 0.1729, 0.9067], ["Al", 0.1145, 0.1036, 0.8225], ["O", 0.3366, 0.2259, 0.6432], ["N", 0.6837, 0.2267, 0.4587], ["Si", 0.7895, 0.0668, 0.6353], ["N", 0.8305, 0.1027, 0.7663], ["Si", 0.4543, 0.8934, 0.9064], ["Si", 0.2324, 0.7607, 0.8733], ["N", 0.1882, 0.2699, 0.4586], ["N", 0.2911, 0.9042, 0.8926], ["N", 0.214, 0.937, 0.6017], ["N", 0.1988, 0.2472, 0.7942], ["Si", 0.4143, 0.2311, 0.55], ["Al", 0.2769, 0.0174, 0.5579], ["Al", 0.8626, 0.4473, 0.9361], ["N", 0.5573, 0.5398, 0.4502], ["N", 0.4223, 0.0892, 0.5752], ["Al", 0.3191, 0.3973, 0.6568], ["O", 0.0292, 0.9606, 0.8059], ["O", 0.1431, 0.1259, 0.5627], ["N", 0.2859, 0.0264, 0.8109], ["Al", 0.3108, 0.3631, 0.4868], ["N", 0.1003, 0.7866, 0.5452], ["N", 0.4379, 0.2475, 0.4999], ["O", 0.8022, 0.9707, 0.9616]]}, "definitions": "The barrier for holes is the channel's valence edge less the insulator's, and that for electrons is the insulator's conduction edge less the channel's. By our own rule, the glass's valence edge passes over one filled level for every 20 anions, which in oxides usually puts it 0.2 to 0.7 eV under the highest, and with nitrogen can put it further. Its conduction edge passes over up to as many empty levels that are spread over fewer than ten atoms.", "run_times": ["r²SCAN and HSE06 on the channel's crystal in our DFT code (8 atoms): 26 s on 16 vCPUs (Intel Xeon).", "melt, quench and vibrations of the glass with PET-MAD, 6 runs (133 atoms): 2,702 to 4,675 s each on 4 vCPUs (AMD EPYC).", "r²SCAN relaxation of the glass in our DFT code, 6 runs (133 atoms): 99 to 335 s each on 16 vCPUs (AMD EPYC, Intel Xeon).", "levels of the glass in our DFT code, once with HSE06 and twice with dielectric-dependent PBE0, 6 runs (133 atoms): 157 to 650 s each on 16 vCPUs (AMD EPYC, Intel Xeon).", "melt and quench of the insulator on the channel with PET-MAD, 10 runs (256 atoms): 1,063 to 1,541 s each on 16 vCPUs (AMD EPYC, Intel Xeon).", "r²SCAN relaxation of the stack in our DFT code, 10 runs (256 atoms): 133 to 268 s each on 16 vCPUs (Intel Xeon)."]}